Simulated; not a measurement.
{"formula": "K3TiS3", "space_group": "C2/m", "property": "effective masses", "method": {"name": "r²SCAN+rVV10 without spin–orbit coupling or phonons, as the bare bands' conductivity masses, averaged over each edge's carriers at 300 K", "program": "The DFT code and BoltzTraP2 26.3.1"}, "notes": ["A carrier's mass is the harmonic mean over directions.", "The distance to the next band is the least at one k-point, among the states within 0.1 eV of the edge.", "Values are capped at 50 mₑ. A heavier mass is only rough, and the interpolation's noise can make it far too light.", "Coordinates of k are in the reciprocal axes of the conventional cell."], "caution": "Some of these results are doubtful; see the notes after them.", "values": {"electron_mass_mₑ": 1.5, "electron_masses_by_direction_mₑ": {"at 7° from [101]": 0.92, "along b": 1.5, "along [10−1]": 4.0}, "electron_density_of_states_mass_mₑ": 1.6, "effective_density_of_conduction_states_at_300_K_per_cm3": 5.3e+19, "conduction_bottom_at": "zone-boundary point k = (0, 1, 0)", "distance_to_the_next_conduction_band_eV": 0.0, "hole_mass_mₑ": 6.9, "hole_masses_by_direction_mₑ": {"at 3° from c": 3.6, "at 3° from the normal to the bc plane": 6.7, "along b": "over 50"}, "hole_density_of_states_mass_mₑ": 8.1, "effective_density_of_valence_states_at_300_K_per_cm3": 5.8e+20, "valence_top_at": "zone-boundary point k = (0.5, 0.5, 0)", "distance_to_the_next_valence_band_eV": 2.4}, "structure": {"cell": {"a": 8.377, "b": 12.703, "c": 7.643, "beta": 103.81}, "sites": [["K", "4g", 0, 0.1724, 0], ["K", "4h", 0, 0.2695, 0.5], ["K", "4i", 0.39, 0, 0.1372], ["Ti", "4i", 0.1557, 0, 0.6386], ["S", "4i", 0.1133, 0, 0.3226], ["S", "8j", 0.2102, 0.3526, 0.2265]], "relaxed_in": "r²SCAN+rVV10", "starting_structure": "a calculated one from the Alexandria database"}, "ground_state": {"method": "r²SCAN+rVV10", "program": "dft", "energy_above_hull_meV_per_atom": 6, "magnetic_order": "none"}, "notes_on_the_results": {"notes": ["Holes, whose edge lies at the zone-boundary point k = (0.5, 0.5, 0): 3.56 mₑ at 3° from c, 6.68 at 3° from the normal to the bc plane and 400 along b, with a harmonic mean of 6.93. Their density-of-states mass, with all bands and valleys, is 8.11 mₑ. At the edge's own wavevector, the next band lies 2.58 eV lower. Among the states within 0.1 eV of the edge, that vertical distance falls to about 2.40 eV.", "The gap of these bands, 0.73 eV, is well under HSE06's with spin–orbit coupling, 1.63, so their edges may be other states than the real ones, or have other shapes.", "The remaining notes are on the crystal's structure and ground state.", "At its size, the gap in r²SCAN+rVV10 is typically 20 to 40% too narrow, by our tests, and can be under half the real one."], "on_the_method": {"known_error": "We have no test on bands as narrow as its holes', whose masses depend strongly on the functional, and whose real carriers often hop as small polarons."}}, "run_times": {"this_property": ["r²SCAN+rVV10 single point with band energies, 5 runs (14 atoms, 4×4×4 k-mesh): from 5 s (bands at 48 k-points) to 20 s (bands at 285 k-points) on 16 vCPUs, summing to 69 s.", "BoltzTraP2, band interpolation and Boltzmann transport (14 atoms, 5 bands, 557 irreducible k-points): 4 s on 4 vCPUs (AMD EPYC).", "Together these used 19 vCPU-minutes."]}}